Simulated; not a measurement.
{"formula": "Sr2Ir4Sn3Ge", "space_group": "P-4m2", "property": "electric field gradients and quadrupole couplings", "method": {"name": "r²SCAN", "program": "dft", "known_error": "These runs use's own PAW data, which differ from the ground state's."}, "notes": ["The gradients are for atoms at rest. Vzz is the tensor's principal value of largest size. A coupling is the size of eQVzz/h, for the isotope's tabulated quadrupole moment Q (Stone, IAEA, INDC(NDS)-0833, 2021). A site's number counts its element's sites in the structure's order.", "Spin–orbit coupling is left out, which can move the gradients at and beside Ir and Sn. In our tests it moved some heavy elements' by next to nothing, and Bi's in Bi₂Se₃ by over half."], "caution": "Some of these results are doubtful; see the notes after them.", "values": {"sites": {"Sr": {"Vzz_1e21_V_per_m2": 1.41, "asymmetry": 0.2, "isotope": "87Sr", "quadrupole_coupling_size_MHz": 10.4, "highest_NQR_line_MHz": 1.72}, "Ir1": {"Vzz_1e21_V_per_m2": 8.33, "asymmetry": 0.0, "Vzz_axis": "along c", "isotope": "191Ir", "quadrupole_coupling_size_MHz": 164, "highest_NQR_line_MHz": 82.2}, "Ir2": {"Vzz_1e21_V_per_m2": 7.96, "asymmetry": 0.0, "Vzz_axis": "along c", "isotope": "191Ir", "quadrupole_coupling_size_MHz": 157, "highest_NQR_line_MHz": 78.5}, "Ir3": {"Vzz_1e21_V_per_m2": -9.95, "asymmetry": 0.24, "Vzz_axis": "along c (towards a neighbouring Sn)", "isotope": "191Ir", "quadrupole_coupling_size_MHz": 196, "highest_NQR_line_MHz": 99.1}, "Sn1": {"Vzz_1e21_V_per_m2": -7.78, "asymmetry": 0.0}, "Sn2": {"Vzz_1e21_V_per_m2": -6.69, "asymmetry": 0.02}, "Ge": {"Vzz_1e21_V_per_m2": -5.0, "asymmetry": 0.0, "isotope": "73Ge", "quadrupole_coupling_size_MHz": 23.7, "highest_NQR_line_MHz": 3.95}}}, "structure": {"cell": {"a": 4.462, "c": 10.794}, "sites": [["Sr", "2g", 0, 0.5, 0.2502], ["Ir", "1a", 0, 0, 0], ["Ir", "1b", 0.5, 0.5, 0], ["Ir", "2g", 0, 0.5, 0.6223], ["Sn", "1c", 0.5, 0.5, 0.5], ["Sn", "2g", 0, 0.5, 0.8692], ["Ge", "1d", 0, 0, 0.5]], "relaxed_in": "r²SCAN", "starting_structure": "a calculated one from the Alexandria database"}, "ground_state": {"method": "r²SCAN", "program": "dft", "energy_above_hull_meV_per_atom": 54, "magnetic_order": "none"}, "notes_on_the_results": {"notes": ["By Löwdin's projections in the DFT code, Ir1's d orbitals hold 8.20 electrons, and dxy + dx²−y² − (dxz + dyz)/2 − dz² is −0.21, with z along the axis of Vzz; Ir2's d orbitals hold 8.20 electrons, and dxy + dx²−y² − (dxz + dyz)/2 − dz² is −0.21, with z along the axis of Vzz; Ir3's d orbitals hold 8.24 electrons, and dxy + dx²−y² − (dxz + dyz)/2 − dz² is −0.02, with z along the axis of Vzz. These counts move charge from anions to cations, so they compare only between sites with like neighbours, and to about 0.03 electron. A positive imbalance makes Vzz more positive, but uneven p orbitals, which aren't counted, often outweigh it.", "The gradient at Ir1, Ir2 and Ir3 is less sure than the known error says.", "At Sr, Sn1, Sn2 and Ge, a coarser mesh of k-points may change the gradient by up to a quarter, or by 0.04 × 10²¹ V/m² where it is small."]}, "run_times": {"this_property": ["r²SCAN single point with electric field gradients (10 atoms, 1,960 k-points): 1.8 min on 4 vCPUs (Intel Xeon).", "r²SCAN single point with electric field gradients on a coarser k-mesh as a check (10 atoms, 800 k-points): 2.0 min on 4 vCPUs (Intel Xeon).", "r²SCAN single point (10 atoms, 384 k-points): 33 s on 4 vCPUs (AMD EPYC).", "Together these used 17 vCPU-minutes."]}}